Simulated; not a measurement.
{"fragment": "HCOOH", "formula": "CH2O2", "covered_by": "(Cp)*, 3 in the cell, or 1.8 a nm²", "abbreviations": {"Cp": "cyclopentadienyl, C5H5"}, "face": "Ru(10-15)", "about": "Part of a network of reactions for the thermal atomic layer deposition of Ru on itself. The slab was cut from the crystal at rev-vdW-DF2's lattice (a = 2.711, c = 4.276 Å), and is 7.2 Å thick, with its lowest 50% of atoms held. It has narrow (0001) terraces, between steps of both close-packed sorts. In rev-vdW-DF2's tests of this slab with Cl, CO and an adatom, a finer k-mesh than the energies' moved an energy of adsorption by up to 0.01 eV (0.6%), a wider cell (where the site was the same) by 0.01 eV (0.6%), and more held layers by 0.13 eV (7.0%), where the percentages are of those energies' mean size.", "method": "Plane-wave PAW DFT in our DFT code. rev-vdW-DF2 made the structures and vibrations, from starts that learned potentials proposed, and r²SCAN+rVV10, optB88-vdW and RPBE are single points on those structures. optB88-vdW is close kin to rev-vdW-DF2, so their agreement shows little. RPBE has no dispersion, so it binds large fragments too weakly, to the slab and to each other. A star marks what is adsorbed. Energies are electronic, with no zero-point energy unless they say so. PET-MAD ran with D3 dispersion. The slab is Ru100, with its lowest 50 atoms held, in a cell of 1.69 nm² by 22.5 Å, with a dipole correction. Its k-mesh is 2×2 shifted for structures and 2×2 shifted for energies, which are extrapolated from a Gaussian smearing of 0.2 eV. Each energy had a search for lower electronic states. rev-vdW-DF2's also tested for a magnet, and the other methods have spin only where it found one. In a bond or a structure the slab's atoms are marked (s) and the layer's (l), and z is from the slab's highest atom under the layer alone. Atoms count as bonded within 1.22 times the sum of their covalent radii plus 0.1 Å, and hollows of different stacking aren't told apart. Wavenumbers are with the slab held still, so by the reduced mass the stretch of a bond to one of its atoms is too low, by up to about half where that atom is much the lighter. The layer is held still too, so the stretch of a heavy atom's bond to one of its light atoms can be several times too low. The layer's copies are spectators, and whatever the equation names is added to them. Every structure has that same count, which stay whole on the slab but are arranged anew, and its energy is taken against the layer alone, as its own search arranged it, which needn't be the lowest way. What is added can squeeze the spectators into the rest of a small cell, which can cost more than on a wide face at this coverage. Only a metal atom that is added, bare or in a complex, may bond to spectators, and not if one of its ligands is their like. Any other bond to one counts as another species, and so as another step. Whether such a layer would form, or last at a process's temperature, isn't tested here.", "the_layer_alone_in_rev-vdW-DF2": {"copies_by_their_bonds": {"C to 1 Ru (×4); C to 2 Ru": 2, "C to 1 Ru (×5)": 1}}, "known_errors": ["Against 9 binding energies of H, O and small molecules on Ru, Rh and Ir, derived from measurements, the mean absolute error was 0.33 eV (29% of the mean size) in rev-vdW-DF2, 0.49 (43%) in r²SCAN+rVV10, 0.33 (29%) in optB88-vdW and 0.29 (25%) in RPBE. In rev-vdW-DF2, all of them were too strong. RPBE's error is mostly that of NH₃ and two alkanes, which it binds too weakly or not at all. In rev-vdW-DF2, 7 differences between them of over 0.2 eV (0.61 on average) were 25% off, and 100% had the right sign. So rev-vdW-DF2 missed our pass mark (0.2 eV and 25%, with differences under 50% off and 85% right in sign). Trends between faces are barely tested. No measured case had a halogen, a precursor or a large ligand, or was on Mo or a compound.", "That check is of clean faces. Among spectators only two values were checked, water's binding among O on Ru and CO's barrier to burning among O on Rh (with 0.44 of a layer, against the measured 0.5), and the mean absolute error was 0.18 eV (20% of the mean size) in rev-vdW-DF2, 0.33 (37%) in r²SCAN+rVV10, 0.18 (21%) in optB88-vdW and 0.27 (30%) in RPBE. These are too few for a pass.", "A lower arrangement may exist. A fragment that is no step's reactant has seldom had such a start.", "Of 161 random states and tops on covered faces, a search twice as long from another seed found one lower by over 0.1 eV for 29 (18%), by 1.12 eV at most, and only a higher one for 25. It found one for 1 of the 2 that had none.", "In 14 random cases with no spin in the narrower cells, VASP's r²SCAN+rVV10 gave the saddles' heights over their two ends within 0.008 eV of this program's on average (1.0% of their mean size), and 0.04 eV at worst."], "search": "The learned potential PET-MAD relaxed 66 starts, and then 48 changes to the lowest. Some were set aside, as it broke up (2 starts). Another learned potential relaxed the lowest again. DFT relaxed 4 of the proposed structures.", "reaction": "HCOOH(g) → HCOOH*", "its_energy_eV": {"covered": {"rev-vdW-DF2": -1.18, "r²SCAN+rVV10": -1.43, "optB88-vdW": -1.22, "RPBE": -0.45, "range": "0.98 eV, 92% of their mean size (0.25 eV without RPBE)", "signs": "agree"}, "clean": {"rev-vdW-DF2": -1.31, "r²SCAN+rVV10": -1.6, "optB88-vdW": -1.29, "RPBE": -0.52}}, "rise_from_the_clean_face_eV": {"rev-vdW-DF2": 0.12, "r²SCAN+rVV10": 0.17, "optB88-vdW": 0.07, "RPBE": 0.07, "range": "0.10 eV, 93% of their mean size (0.10 eV without RPBE)", "signs": "agree"}, "in_rev-vdW-DF2": {"bonded": "O to 1 Ru (×2); C to 1 Ru", "bonded_on_the_clean_face": "O to 1 Ru (×2); C to 1 Ru", "bonds_to_the_slab_Å": {"O1–Ru(s)": [2.01], "C2–Ru(s)": [2.12], "O4–Ru(s)": [2.35]}, "own_bonds_Å": {"O1–C2": 1.33, "C2–H3": 1.1, "C2–O4": 1.44, "O4–H5": 0.99}, "bader_charge_e": -0.55, "bader_charges_e": {"O1": -1.06, "C2": 0.91, "H3": 0.07, "O4": -1.02, "H5": 0.55}, "work_function_eV": {"the_layer_alone": 3.99, "with_it": 4.08}, "wavenumbers_cm-1": "65 105 126 186 383 431 473 590 803 977 1096 1211 1308 2943 3374", "to_the_nearest_spectators_Å": ["O1–H(l) 2.58", "H5–H(l) 2.67", "O4–H(l) 3.45"], "structure_Å": "O1 0.00 0.00 1.98; C2 0.75 -1.10 1.93; H3 1.59 -1.14 2.64; O4 0.06 -2.35 1.98; H5 -0.79 -2.23 1.49; Ru(s) -0.02 0.47 0.02; Ru(s) 1.38 -1.93 0.08; H(l) -0.21 2.54 2.42; H(l) -3.22 -2.94 2.33; H(l) -2.01 -5.10 2.28"}, "notes": ["Some of the clean face's values are from a cell of another width."], "doubts": ["Some of these results are doubtful; see the notes after them."], "notes_on_the_results": {"doubts": ["In rev-vdW-DF2 1 of 5 starts of HCOOH* on the clean face didn't stay as they were. The lowest of those became COOH* + H*, 0.36 eV below the given state, which may be short-lived."]}, "run_times": ["a search for a fragment's layers with the learned potential PET-MAD (200 atoms): 5,025 s on 16 vCPUs (AMD EPYC).", "anneals by molecular dynamics, and relaxations with a learned potential, and not DFT (130 atoms): 131 s on one shared H100.", "relaxations with a learned potential, and not DFT, 2 runs (130 to 135 atoms): 1 to 2 s each on one shared H100.", "rev-vdW-DF2 relaxation of a slab in our DFT code, 8 runs (130 to 135 atoms): 327 to 1,435 s each on 16 vCPUs (AMD EPYC, Intel Xeon).", "rev-vdW-DF2 single point on a slab in our DFT code, with a search for lower electronic states, 4 runs (130 to 135 atoms): 76 to 1,624 s each on 16 vCPUs (AMD EPYC, Intel Xeon).", "a search for a fragment's poses with the learned potential PET-MAD (105 atoms): 786 s on 16 vCPUs (AMD EPYC).", "a search for a fragment's poses among spectators with the learned potential PET-MAD (135 atoms): 718 s on 16 vCPUs (AMD EPYC).", "r²SCAN+rVV10 single point on a slab in our DFT code, with a search for lower electronic states, 2 runs (130 to 135 atoms): 345 to 1,019 s each on 16 vCPUs (Intel Xeon).", "optB88-vdW single point on a slab in our DFT code, with a search for lower electronic states, 2 runs (130 to 135 atoms): 98 to 137 s each on 16 vCPUs (AMD EPYC, Intel Xeon).", "RPBE single point on a slab in our DFT code, with a search for lower electronic states, 2 runs (130 to 135 atoms): 74 to 100 s each on 16 vCPUs (Intel Xeon).", "rev-vdW-DF2 force constants of an adsorbate by finite differences in our DFT code (135 atoms): 1,200 s on 16 vCPUs (Intel Xeon)."]}